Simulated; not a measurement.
{"formula": "Tl2Te3", "space_group": "Cc", "property": "the gap in a hybrid whose exact exchange follows the crystal's screening at every distance", "method": {"name": "a range-separated dielectric-dependent hybrid, starting from the crystal as relaxed in r²SCAN+rVV10", "program": "dft", "run_in": "DD-RSH-CAM", "by_quantity": ["band gap: DD-RSH-CAM; without spin–orbit coupling, which may invert its bands"], "in_general": "DD-RSH-CAM (Chen et al., 2018, Phys. Rev. Materials 2, 073803) has full exact exchange at short range, and at long range a share 1/ε∞, by r²SCAN. Elements beyond Ni bring spin–orbit coupling, except beside some lanthanides. Zero-point motion is omitted. On 37 semiconductors without O or Cu, at measured cells, its mean error was 0.16 eV, and plain HSE06's 0.22. Many oxides' gaps are 0.5 to 1 eV too wide. The DFT code gives the permittivity, the screening and the levels. Our own scripts fit the range, and find the band edges, taking levels between the k-mesh's points from a like hybrid of shorter range."}, "caution": "Some of these results are doubtful; see the notes after them.", "values": {"band_gap_by_DD-RSH-CAM_in_eV": null, "excess_of_the_least_direct_gap_over_the_band_gap_by_DD-RSH-CAM_in_eV": null, "electronic_permittivity_by_r²SCAN": 18.24, "inverse_range_of_the_screening_in_Å⁻¹": 1.13}, "structure": {"cell": {"a": 12.005, "b": 6.732, "c": 10.298, "beta": 123}, "sites": [["Tl", "4a", 0, 0.0127, 0], ["Tl", "4a", 0.0747, 0.4112, 0.7403], ["Te", "4a", 0.266, 0.2326, 0.5206], ["Te", "4a", 0.2852, 0.3537, 0.1375], ["Te", "4a", 0.3308, 0.0511, 0.8013]], "relaxed_in": "r²SCAN+rVV10", "starting_structure": "a calculated one from the Materials Project"}, "notes_on_the_results": {"notes": ["The DFT code calculated the crystal as relaxed in r²SCAN+rVV10, with no atom moved, and made its orbitals self-consistent in the dielectric-dependent hybrid DD-RSH-CAM. Here its share of exact exchange falls from 100% at short range to 5.5% at long range, and the rest is PBE's. The share is half way down when two electrons are 0.42 Å apart.", "The share at long range is the inverse of the electronic permittivity, which by perturbation theory in r²SCAN is 18.2, the mean of the principal values 12.4, 19.2 and 23.1. One share is a rough description of screening that differs so much by direction.", "The inverse range, μ = 1.13 Å⁻¹, is fitted to the screening, as calculated at 1456 wavevectors in the random-phase approximation on r²SCAN's bands.", "Band gap in DD-RSH-CAM, without spin–orbit coupling: 0.63 eV, indirect, from a point near k = (0.42, 0, −0.56) to a point near k = (0, 0.44, 0). The least direct gap is 1.04 eV, at a point near k = (0.15, 0.54, −0.01). Here k is in the reciprocal axes of the conventional cell.", "The gap with the coupling isn't given. With the coupling, r²SCAN's gap is 0.35 eV, but it may be one between inverted bands, which this hybrid would misjudge. In an ordinary gap the coupling makes about the same change in r²SCAN and in the hybrid, and that couldn't be shown here."], "on_the_method": {"caveats": ["The gap with the coupling isn't given. With the coupling, r²SCAN's gap is 0.35 eV, but it may be one between inverted bands, which this hybrid would misjudge."]}}, "run_times": {"this_calculation": ["r²SCAN DFPT permittivity and Born charges with their ground state (10 atoms, 60 k-points, 480-point k-mesh for the density and further k-points of its own for the field's response): 3.1 min on 16 vCPUs (AMD EPYC).", "RPA@r²SCAN dielectric matrix at one q-point with its ground state (10 atoms, 3 k-points, 1,456 empty bands, 150 eV screening cutoff): 1.8 min on 16 vCPUs (Intel Xeon).", "DD-RSH-CAM single point (10 atoms, 48 k-points): 6.5 min on 16 vCPUs (Intel Xeon).", "DD-RSH-CAM's screened stand-in single point with band energies (10 atoms, 48 k-points, bands at 12 k-points): 4.7 min on 16 vCPUs (AMD EPYC).", "r²SCAN+SOC single point with band energies (10 atoms, 32 k-points, with a search for the band edges over many further k-points): 20 s on 16 vCPUs (AMD EPYC).", "Together these used 4.4 vCPU-hours."]}}